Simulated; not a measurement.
{"formula": "C15H16N2S", "space_group": "P-1", "property": "spin–orbit splittings at the band edges", "method": {"name": "r²SCAN with spin–orbit coupling", "program": "dft", "known_error": "In our tests on 11 semiconductors with no atom heavier than tellurium, r²SCAN's split-off energies were typically 5% under the measured ones (in Carrier and Wei, arXiv:cond-mat/0403409), while its gaps are usually too narrow, and its spin splittings have had only one test against measurement (Sakano et al., arXiv:1205.3005)."}, "notes": ["The bands, and so the gap, were made self-consistent with spin–orbit coupling, with no atom moved.", "The crystal has an inversion, which with time reversal keeps every level twofold, so no band's spins are split.", "Coordinates of k are in the reciprocal axes of the conventional cell.", "The remaining notes are on the crystal's structure and ground state.", "In a crystal of molecules, the gap in r²SCAN+rVV10 was typically 35 to 45% narrower than by G₀W₀ in our tests."], "structure": {"cell": {"a": 8.284, "b": 8.803, "c": 9.782, "alpha": 111.75, "beta": 99.16, "gamma": 96.72}, "sites": [["C", "2i", 0.004, 0.4888, 0.2135], ["C", "2i", 0.0167, 0.1261, 0.8473], ["C", "2i", 0.0436, 0.6869, 0.6535], ["C", "2i", 0.0765, 0.113, 0.7191], ["C", "2i", 0.1069, 0.614, 0.7498], ["C", "2i", 0.1268, 0.3438, 0.4045], ["C", "2i", 0.1253, 0.1516, 0.9809], ["C", "2i", 0.1756, 0.5209, 0.2718], ["C", "2i", 0.2363, 0.4484, 0.369], ["C", "2i", 0.2474, 0.1265, 0.7251], ["C", "2i", 0.2906, 0.6505, 0.8144], ["C", "2i", 0.2963, 0.1722, 0.4957], ["C", "2i", 0.2928, 0.632, 0.231], ["C", "2i", 0.2953, 0.1644, 0.9866], ["C", "2i", 0.3565, 0.1522, 0.8597], ["H", "2i", -0.0112, 0.0875, 0.6147], ["H", "2i", 0.0437, 0.4562, 0.8636], ["H", "2i", 0.1165, 0.8886, 0.1598], ["H", "2i", 0.0785, 0.1606, 0.0802], ["H", "2i", 0.1275, 0.7677, 0.6237], ["H", "2i", 0.1197, 0.2872, 0.5903], ["H", "2i", 0.3133, 0.762, 0.3112], ["H", "2i", 0.2433, 0.6279, 0.1192], ["H", "2i", 0.3252, 0.5674, 0.869], ["H", "2i", 0.3295, 0.779, 0.8984], ["H", "2i", 0.3685, 0.4731, 0.4169], ["H", "2i", 0.3616, 0.6392, 0.727], ["H", "2i", 0.3792, 0.184, 0.0912], ["H", "2i", 0.4152, 0.0399, 0.5939], ["H", "2i", 0.4143, 0.5954, 0.2322], ["H", "2i", 0.4887, 0.1611, 0.8624], ["N", "2i", 0.1834, 0.2724, 0.5074], ["N", "2i", 0.3178, 0.1025, 0.5978], ["S", "2i", 0.41, 0.1305, 0.3618]], "relaxed_in": "r²SCAN+rVV10", "starting_structure": "a measured one from the Crystallography Open Database"}, "values": {"r²SCAN_gap_without_the_coupling_eV": 3.3, "r²SCAN_gap_with_the_coupling_eV": 3.29, "valence_top_at": "zone-boundary point k = (0, 0.5, 0)", "conduction_bottom_at": "zone-boundary point k = (0, 0, 0.5)", "valence_spin_splitting_meV": 0, "valence_spin_splitting_coefficient_α_eV_Å": 0, "conduction_spin_splitting_meV": 0, "conduction_spin_splitting_coefficient_α_eV_Å": 0}, "ground_state": {"method": "r²SCAN+rVV10", "program": "dft", "energy_above_hull_meV_per_atom": 146, "magnetic_order": "none"}, "notes_on_the_results": {"notes": ["Without the coupling, neither edge is a threefold level that lies clear of the other bands, so no split-off energy is given.", "The remaining notes are on the crystal's structure and ground state.", "Its volume ends 10% smaller than in the measured structure from which it began. The calculation leaves out thermal and zero-point expansion."]}, "run_times": {"this_property": ["r²SCAN single point, 2 runs (68 atoms): 11 s (18 k-points) and 33 s (80 k-points) on 16 vCPUs (Intel Xeon).", "r²SCAN single point with band energies, 3 runs (68 atoms, 18 k-points): from 29 s (bands at 30 k-points) to 63 s (bands at 76 k-points) on 16 vCPUs (Intel Xeon), summing to 2.0 min.", "r²SCAN+SOC single point with band energies (68 atoms, 18 k-points, with a search for the band edges over many further k-points): 35 s on 16 vCPUs (Intel Xeon).", "Together these used 54 vCPU-minutes."]}}